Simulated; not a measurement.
{"formula": "Nd5Ir2", "space_group": "C2/c", "property": "Mössbauer parameters", "of": {"nucleus": "193Ir"}, "method": {"name": "r²SCAN", "program": "our DFT code", "known_error": "These runs use's own PAW data, which differ from the ground state's."}, "notes": ["Spin–orbit coupling is left out, which can move the gradients at and beside Ir. In our tests it moved some heavy elements' by next to nothing, and Bi's in Bi₂Se₃ by over half.", "The remaining notes are on the crystal's structure and ground state.", "Nd is calculated as trivalent, with its 4f electrons held in the core, so their moment and levels are left out. Its PAW file is pslibrary's, regenerated with an added f projector that was set by agreement with VASP.", "The ground state's values with spin–orbit coupling are our DFT code's without it, plus the changes that VASP finds in r²SCAN, since our DFT code can't add it with our PAW files that hold 4f electrons in the core."], "values": {"sites": {"Ir": {"isomer_shift_mm_per_s": 2.61, "quadrupole_splitting_mm_per_s": 3.55, "Vzz_1e21_V_per_m2": 21.0, "asymmetry": 0.77, "Vzz_axis": "at 14° to its shortest bond (to Nd)"}}}, "structure": {"cell": {"a": 16.611, "b": 6.717, "c": 7.308, "beta": 96.41}, "sites": [["Nd", "4e", 0, 0.0676, 0.25], ["Nd", "8f", 0.0925, 0.3891, 0.9167], ["Nd", "8f", 0.2175, 0.0666, 0.319], ["Ir", "8f", 0.1113, 0.2115, 0.5743]], "relaxed_in": "r²SCAN", "starting_structure": "a calculated one from the Materials Project"}, "ground_state": {"method": "r²SCAN", "program": "our DFT code", "energy_above_hull_meV_per_atom": 0, "magnetic_order_without_4f_moments": "none"}, "notes_on_the_results": {"notes": ["The parameters are for atoms at rest. Velocities are for the γ ray of 73 keV. The splitting has the sign of eQVzz, for the ground level's tabulated quadrupole moment Q of +751 mb (Stone, IAEA, INDC(NDS)-0833, 2021).", "By Löwdin's projections in our DFT code, Ir's d orbitals hold 8.12 electrons, and dxy + dx²−y² − (dxz + dyz)/2 − dz² is +0.02, with z along the axis of Vzz. These counts move charge from anions to cations, so they compare only between sites with like neighbours, and to about 0.03 electron. A positive imbalance makes Vzz more positive, but uneven p orbitals, which aren't counted, often outweigh it.", "The isomer shift is against Ir metal, from the density at the nucleus by a straight line that is fitted to the measured shifts of 7 sites. So few sites make the known error itself unsure, and five of them are complex ions, which we calculated in salts of our own choice. Any hyperfine field from the 4f moments of Nd is left out."]}, "run_times": {"this_property": ["Our DFT code, r²SCAN single point with electric field gradients (14 atoms, 480 k-points): 99 s on 16 vCPUs (Intel Xeon).", "Our DFT code, r²SCAN single point with electric field gradients on a coarser k-mesh as a check (14 atoms, 240 k-points): 94 s on 4 vCPUs (Intel Xeon).", "Our DFT code, r²SCAN single point (14 atoms, 240 k-points): 26 s on 16 vCPUs (AMD EPYC).", "Together these used 40 vCPU-minutes."]}}